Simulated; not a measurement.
{"formula": "Pb2Te3", "space_group": "C2/c", "property": "band gap", "method": {"name": "HSE06, without phonons or spin–orbit coupling, but for the values that name the coupling", "program": "dft", "known_error": "In our tests on 56 compounds of Tl, Pb or Bi, HSE06 without spin–orbit coupling missed the measured gap by 0.5 eV on average, and was usually too wide."}, "notes": ["HSE06's band edges were sought on its k-mesh, at points where the ground state's bands lie at or near their edges, and where its own levels pointed to a narrower gap. So a place that symmetry doesn't fix is usually taken from those bands, and is only rough.", "The change that spin–orbit coupling makes to the gap is from HSE06 made self-consistent with it.", "The gap with the coupling is the one to compare with measurement.", "In our tests on 16 gaps under 4 eV, HSE06 with the coupling was 0.2 eV narrower than measured on average, and it can be 1 eV narrower in an ionic crystal.", "Coordinates of k are in the reciprocal axes of the conventional cell.", "The remaining notes are on the crystal's structure and ground state.", "The ground state's two gaps alone don't show whether spin–orbit coupling has inverted the bands."], "caution": "Some of these results are doubtful; see the notes after them.", "values": {"band_gap_eV": 0.82, "gap_type": "indirect, but nearly direct", "valence_top_at": "near k = (0.86, 0.21, 0.13)", "conduction_bottom_at": "near k = (0.9, 0.26, 0.07)", "least_direct_gap_eV": 0.84, "least_direct_gap_at": "near k = (0.85, 0.25, 0.14)", "band_gap_with_spin_orbit_eV": 0.41, "gap_type_with_spin_orbit": "indirect", "least_direct_gap_with_spin_orbit_eV": 0.47}, "structure": {"cell": {"a": 10.851, "b": 6.929, "c": 9.531, "beta": 108.24}, "sites": [["Pb", "8f", 0.1175, 0.1962, 0.1204], ["Te", "4e", 0, 0.8515, 0.25], ["Te", "8f", 0.166, 0.4003, 0.4332]], "relaxed_in": "r²SCAN+rVV10", "starting_structure": "a calculated one from the Alexandria database"}, "ground_state": {"method": "r²SCAN+rVV10", "program": "dft", "energy_above_hull_meV_per_atom": 78, "band_gap_eV": 0.59, "band_gap_with_spin_orbit_eV": 0.26, "magnetic_order": "none"}, "notes_on_the_results": {"notes": ["At their nearest, the two edges' k-points lie 0.05 Å⁻¹ apart.", "In so narrow a gap the coupling may have inverted the bands, which this calculation doesn't check."]}, "run_times": {"this_property": ["HSE06 single point with band energies, 3 runs (10 atoms): from 24 s (15 k-points, bands at 10 k-points) to 48 s (48 k-points, bands at 9 k-points) on 16 vCPUs (AMD EPYC), summing to 1.8 min.", "HSE06+SOC single point with band energies, 4 runs (10 atoms, 30 k-points): from 4.5 min (bands at 5 k-points) to 7.5 min (bands at 17 k-points) on 16 vCPUs (AMD EPYC), summing to 24 min.", "Together these used 7.0 vCPU-hours."]}}